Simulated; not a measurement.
{"formula": "Hf2Fe3Sn", "space_group": "P6_3/mmc", "property": "magnetic moments under pressure", "method": {"name": "r²SCAN, from cells of slightly less and more volume with the shape and atoms relaxed, at 0 K", "program": "dft", "known_error": "In our tests of r²SCAN on three strongly magnetic metals, the net moment's fall with pressure was within 12% of the measured one in two of them, but three times too small in YFe₂, and in 29 crystals whose d ln m/d ln V was 1 or more, another meta-GGA found no magnetic order in half, and typically differed by a factor of two in the rest."}, "notes": ["The values leave out spin–orbit coupling.", "The remaining notes are on the crystal's structure and ground state.", "r²SCAN puts the magnetic metals Cr, Fe and Co too low in energy beside many of their compounds, so one that has been made can seem unstable, most of all where that element is among its competing phases.", "r²SCAN can give a metal moments that are too large, or that the real one lacks, and can choose the wrong order."], "caution": "The crystal's structure or ground state is in some doubt; see the notes after the results.", "structure": {"cell": {"a": 5.142, "c": 8.403}, "sites": [["Hf", "4f", "1/3", "2/3", 0.0659], ["Fe", "6h", 0.8216, 0.6432, 0.25], ["Sn", "2a", 0, 0, 0]], "relaxed_in": "r²SCAN", "starting_structure": "a calculated one from the Alexandria database"}, "values": {"log_moment_slope_with_log_volume": 1.42, "hydrostatic_bulk_modulus_GPa": 132}, "ground_state": {"method": "r²SCAN", "program": "dft", "energy_above_hull_meV_per_atom": 36, "magnetic_order": "antiferromagnetic", "kind_of_order_is_decided_in_this_method": false}, "notes_on_the_results": {"notes": ["With 2% less and more volume (steps of 0.02 in ln V), and the shape and atoms relaxed, in the same magnetic order, the pressure changes by +2.77 and −2.50 GPa, which is a bulk modulus of 132 GPa. Each 1% of volume changes a by 0.37% and c by 0.26%.", "The integral of the spin density's size, which is 1.54 μB per atom, changes by −2.87% when squeezed and by +2.81% when stretched, so d ln m/d ln V is 1.42.", "The remaining notes are on the crystal's structure and ground state.", "The magnetic order is undecided, since the lowest states are too close to rank with confidence.", "In its magnetic order, a distortion shifts atoms by up to 0.01 Å, which is averaged out in the structure that is given."]}, "run_times": {"this_property": ["r²SCAN relaxation in a fixed cell, 5 runs (24 atoms, 300 k-points, spin-polarised): from 39 s (2 steps) to 3.0 min (5 steps) on 16 vCPUs (Intel Xeon), summing to 7.7 min."]}}